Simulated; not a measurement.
{"formula": "LiSr2RhO6", "space_group": "Fm-3m", "property": "magnetic ground state among collinear orders", "method": {"name": "r²SCAN", "program": "dft", "known_error": "On oxides and halides that come out as metals without a U in our tests, it told rightly whether a magnet has a net moment or is an antiferromagnet in 25 of 44, and gave moments to 32 of 38 that have no magnetic order. Its competing phases and elements may have used any of our builds. Put on one zero, their energies agreed within 0.13 meV per atom in nine of ten, but about one magnetic run in fifty ended in another state."}, "notes": ["The moments are spins alone, and a site's is that within a sphere whose radius is about 0.4 of its atom's shortest bond. That holds only a third to three quarters of a 4d or 5d ion's spin.", "Without a U, r²SCAN can turn an insulating oxide or halide with moments into a metal.", "r²SCAN can give a metal moments that are too large, or that the real one lacks, and can choose the wrong order."], "caution": "Some of these results are doubtful; see the notes after them.", "structure": {"cell": {"a": 7.836}, "sites": [["Li", "4a", 0, 0, 0], ["Sr", "8c", 0.25, 0.25, 0.25], ["Rh", "4b", 0.5, 0.5, 0.5], ["O", "24e", 0.2568, 0, 0]], "relaxed_in": "r²SCAN", "starting_structure": "a calculated one from the Alexandria database"}, "values": {"magnetic_order": "ferromagnetic", "kind_of_order_is_decided_in_this_method": true, "net_moment_μB_per_formula_unit": 4.0, "magnetisation_T": 0.39, "site_moments_μB": {"Rh": 1.22, "O": 0.37}, "spin_polarisation_at_fermi_level_percent": -94, "whole_band_gap_of_the_insulating_spin_eV": 3.47, "list_of_orders": [{"order": "parallel spins", "energy_meV_per_magnetic_atom": 0}, {"order": "spins opposed in 1/4 of the Rh–Rh pairs at 5.54 Å", "energy_meV_per_magnetic_atom": 25}, {"order": "spins opposed in 1/3 of the Rh–Rh pairs at 5.54 Å", "energy_meV_per_magnetic_atom": 30}, {"order": "spins opposed in half of the Rh–Rh pairs at 5.54 Å", "energy_meV_per_magnetic_atom": 48}]}, "ground_state": {"method": "r²SCAN", "program": "dft", "energy_above_hull_meV_per_atom": 53}, "notes_on_the_results": {"notes": ["By their coarse meshes of k-points, the list's energies can be several meV off.", "The polarisation is averaged over about 0.1 eV, and is negative since it favours the minority spin.", "The crystal's relaxation began in space group P2_1/c with 20 atoms in the primitive cell, and ended within 0.03 Å of the higher symmetry of space group Fm-3m.", "This is the lowest state found from seven collinear starts. The list's distances and energies, per Rh, are from rougher runs with fewer k-points, on the structure relaxed from parallel spins. With the two compared states relaxed and with the full k-points, the best other state (spins opposed in 1/3 of the pairs at 5.54 Å) lies 21 meV per Rh higher. The best other state turns over less often than the simplest orders do, as with two layers up and two down, or unevenly, as with one spin in four. Against parallel spins, the lowest of the simplest lies at +72 meV per Rh with the full k-points. The list leaves out further states, from +94 up.", "It is a half-metal, with its gap in the majority spin. The polarisation's average reaches an edge of that gap, so the polarisation isn't a half-metal's 100% in the other spin, and the crystal may only be near one.", "The ground state leaves out spin–orbit coupling, which is strong on Rh, and can change or remove the moments, and with them the order and any gap."]}}